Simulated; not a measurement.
{"property": "capture of carriers at a defect's level", "host": "orthorhombic Si₂N₂O", "formula": "Si2N2O", "space_group": "Cmc2_1", "defect": "Bi on a site of Si", "symbol": "Bi_Si", "level": "(-1/-2)", "series": ["Capture at the levels of Bi_Si in orthorhombic Si₂N₂O", "Capture at the (-1/-2) level of Bi_Si in orthorhombic Si₂N₂O, alone and with a neighbouring defect", "Capture at the (-1/-2) level of defects on a site of Si in orthorhombic Si₂N₂O", "Capture at the (-1/-2) level of Bi on a cation's site, in several hosts"], "method": "Every value is calculated by DFT, and not measured, in our plane-wave PAW DFT code. Each is under its method's name: the screened hybrid HSE06; DD-r²SCAN, which is r²SCAN with a share of 1/ε∞ = 0.311 of unscreened exact exchange; the middle-range hybrid HISS; or plain r²SCAN, whose gap is too narrow. The cell has 160 sites, on r²SCAN's lattice, with one mean-value k-point and smooth cutoffs centred on 510 eV (HSE06 and HISS) and 540 eV (DD-r²SCAN and r²SCAN). Each charge's start came from a search of many sites, shapes and spins in r²SCAN and HSE06. HSE06 relaxed those starts. To find two states that a downhill path joins, one charge's structure is then given the other charge and relaxed. Each method relaxed both states at those spins, and followed each along the line through the minima, with closed shells kept unpolarised. Lower electronic states were searched for at both minima's structures, and not at the other points. The points take a looser SCF tolerance than the default, which moved a test's energy by under 0.2 meV. Where the carrier leaves its orbital on the defect, the difference of the two curves is extended as a straight line. Levels have Kumagai and Oba's correction (Phys. Rev. B 89, 195205), and count from that method's own band edges. The ions beyond the cell are added, as a second vibration that a point charge displaces, to the relaxation energies, Huang–Rhys factors, light, barriers and cross-sections. Cross-sections follow Alkauskas, Yan and Van de Walle (Phys. Rev. B 90, 075202), on each method's anharmonic curves. All take HSE06's electron–phonon coupling with the bands within 26 meV of the edge, uncorrected for the cell's charge, and a point charge's Sommerfeld factor at HSE06's harmonic mean mass. That analysis is by our own code. There is no spin–orbit coupling, dispersion term, vibrational entropy or narrowing of the gap by vibrations.", "lab_check": {"result": "This kind missed most of the marks that were set before it was compared with measurements. Only its levels passed. The figures are HSE06's, mostly for Si, Ge and GaN, and no gate oxide or silicon nitride was checked.", "levels": "Passed in HSE06 and DD-r²SCAN, and missed in the other two. 55 of 57 were found, and missed by 0.13 eV on average (10% of the gap), and by up to 0.67. DD-r²SCAN's missed by 0.13, HISS's by 0.18 and r²SCAN's by 0.28. Differences within a host missed by 0.14 eV, which is 90% of their mean size, though those over 0.2 eV had the right sign in 93% of pairs. The only three in oxides (Ga₂O₃ and ZnO) were all about 0.4 eV too shallow (34 to 71% of their depth). HSE06's gaps of GaN and AlN are 8% too narrow, and the other hybrids' 5 to 16% too wide. Oxides' gaps may be further off.", "relaxation_energies": "Missed. 20 were too large by 0.17 eV on average (53% of the measured mean), as an offset and not a factor, and the other hybrids' were larger still. In GaN about 0.07 eV of that comes from how the measured ones are defined. Changes within a host were good to 28%, and those over 0.1 eV had the right sign in 96% of pairs. Ten phonon energies were 37% too low, largely as they leave out the ions beyond the cell.", "light": "Missed. All 16 energies were too low, by 0.45 eV on average (17%; DD-r²SCAN's missed by 12% and HISS's by 11%) and by up to 1.3 in ZnO, though changes over 0.2 eV within a host all had the right sign. Ten widths in GaN were within 11% on average, but their order was unreliable.", "cross_sections": "Missed badly. 30 of 44 got a value. The 16 that release under three times their relaxation energy were off by a median factor of 10, and by up to 10⁵. The other 14 were off by a median factor of about 6,000, and by up to 10¹⁰ or more, nearly all too low, as were all 7 at attractive centres.", "barriers": "Missed. The cross-sections' own had a value for only 11, which missed by 0.02 eV on average, or as much as their size. Of the 16 classical barriers on the curves, 8 were under 0.1 eV, and the rest were 0.12 to 2.3 eV. So a high barrier or a small cross-section here doesn't show that the real capture is slow."}, "known_error": "A random sample, of 69 levels of 25 defects, was repeated in HSE06 in a cell about twice as large, at one k-point. In gaps over 2 eV the levels moved by 0.3% of the gap on average, the relaxation energies by 1.5% of their mean and the barriers by 5% of theirs. In narrower gaps those were 1.3%, 7% and 27%, the last mostly in a few cases. Cross-sections typically moved under twofold, but at worst by over 10⁵ (in Ge). By the later, fuller set of those repeats, about one in nine distances between the minima, and one in seven Huang–Rhys factors, moved by 10% or more. Searching 26 crossings in all coordinates changed their barriers by about 20% of their mean, and lowered 5 by over 0.1 eV. In a small cell, VASP's HSE06 repeated 172 sums of the two relaxation energies to 0.3% of their mean in the wider gaps, and to 0.5% in the narrower. In one more it ended in another electronic state, and was 55% higher. A barrier that rests on an extended curve is rough. Searching 47 defects again, with three times the random moves, found a state that was over 0.1 eV lower at 5 of their 154 stable charges (3%), all in oxides.", "definitions": "Q is the mass-weighted distance along the straight line from the higher charge's minimum (x = 0) to the lower's (x = 1). A charge's relaxation energy is its energy at the other's structure above its own minimum. Its phonon energy is from the cell's curvature along Q about that minimum, and its Huang–Rhys factor counts the phonons in its relaxation. A barrier on the curves is the least classical energy at which the two states meet, with the carrier at its band's edge. Tunnelling or a crossing off the line can make a real activation energy far lower, and a repulsive centre's field adds to it. Marcus's is (released − λ)²/4λ, for the mean relaxation energy λ, where the two are within twofold. A capture is inverted if it releases more than the final charge's relaxation energy. Light's energies are vertical ones, between the level and that band's edge. They're given where they lie in the gap and both charges keep the carrier on the defect, and don't show that it glows. A width is at half height, for a Gaussian. It takes one vibration along the line for all those in the cell, and so is narrower than they would give wherever soft and stiff ones both take part. A cross-section is for direct capture by many phonons alone, into one final structure, and is the coefficient over √(3kT/m), with the density-of-states mass. It leaves out capture through excited or hydrogen-like states, other vibrations, Auger capture and light, so a real one can be far larger. The carrier is taken to be in its band, though many oxides trap holes by themselves. A host's atom between the sites, with an empty site beside it, has sometimes just swung aside by about 1 Å, with its bonds whole. A small v is a vacancy.", "notes_with_values_in_HSE06_unless_they_name_another_method": ["Some of these results are doubtful; see the notes after them."], "band_gap_eV": {"HSE06": 6.6, "DD-r²SCAN": 8.05, "HISS": 7.43, "r²SCAN": 5.63}, "level_above_valence_band_eV": {"HSE06": 6.05, "DD-r²SCAN": 6.93, "HISS": 6.66, "r²SCAN": 5.35}, "distance_between_the_minima_u½Å": {"HSE06": 6.08, "DD-r²SCAN": 6.61, "HISS": 6.41, "r²SCAN": 6.23}, "longest_move_of_an_atom_Å": {"HSE06": 0.38, "DD-r²SCAN": 0.42, "HISS": 0.4, "r²SCAN": 0.39}, "part_of_each_relaxation_energy_from_ions_beyond_the_cell_eV": 0.24, "states": [{"charge": -1, "net_spin_μB": 0, "structure_in_HSE06": "One O lies between the sites, with 1 Si at 1.60 Å and 1 Bi at 2.17 Å. One Bi lies 0.61 Å from a 4-fold site of Si, with 3 N at 2.16 to 2.24 Å and 1 O at 2.17 Å. A 2-fold site of O is empty, 1.03 Å from the O and 1.23 Å from the Bi. Those two atoms are 2.17 Å apart.", "relaxation_energy_eV": {"HSE06": 1.31, "DD-r²SCAN": 1.35, "HISS": 1.37, "r²SCAN": 1.26}, "phonon_energy_meV": {"HSE06": 18, "DD-r²SCAN": 18, "HISS": 19, "r²SCAN": 17}, "Huang_Rhys_factor": {"HSE06": 60.0, "DD-r²SCAN": 62.0, "HISS": 62.0, "r²SCAN": 60.0}}, {"charge": -2, "net_spin_μB": 1, "structure_in_HSE06": "One O lies between the sites, with 1 Si at 1.61 Å and 1 Bi at 2.23 Å. One Bi lies between the sites, with 1 O at 2.23 Å, 3 N at 2.23 to 2.69 Å and 1 Si at 2.86 Å. A 2-fold site of O is empty, 1.25 Å from the O and 1.08 Å from the Bi. A 4-fold site of Si is empty, 2.69 Å from the O and 1.02 Å from the Bi. The two empty sites are 1.62 Å apart. Those two atoms are 2.23 Å apart.", "relaxation_energy_eV": {"HSE06": 1.26, "DD-r²SCAN": 1.36, "HISS": 1.36, "r²SCAN": 1.2}, "phonon_energy_meV": {"HSE06": 14, "DD-r²SCAN": 14, "HISS": 14, "r²SCAN": 14}, "Huang_Rhys_factor": {"HSE06": 72.0, "DD-r²SCAN": 84.0, "HISS": 81.0, "r²SCAN": 71.0}}], "electron_capture": {"reaction": "Bi_Si(-1) + e⁻ → Bi_Si(-2)", "centre": "repulsive", "energy_released_eV": {"HSE06": 0.55, "DD-r²SCAN": 1.11, "HISS": 0.77, "r²SCAN": 0.28}, "barrier_on_the_curves_eV": {"DD-r²SCAN": 0.01, "HISS": 0.07}, "Marcus's_barrier_eV": {"HSE06": 0.11, "DD-r²SCAN": 0.01, "HISS": 0.06, "r²SCAN": 0.18}, "absorbed_light_that_frees_the_carrier_eV": {"HSE06": 1.85, "DD-r²SCAN": 2.46, "HISS": 2.14, "r²SCAN": 1.54}, "direct_multiphonon_cross_section_at_300_K_cm²": {"HSE06": 3.8e-21, "DD-r²SCAN": 1.8e-19, "HISS": 2e-20, "r²SCAN": 1.5e-22}, "its_range_among_the_hybrids_in_decades": 1.7, "in_HSE06": {"coupling_eV_per_u½Å": 0.0031, "coupling_taken_at": "Bi_Si(-2)", "Sommerfeld_factor_at_300_K": 0.00042, "coefficient_at_300_K_cm³_per_s": 6.6e-14, "cross_section_cm²": {"150 K": 4.5e-23, "450 K": 2.6e-20}, "its_activation_energy_near_300_K_eV": 0.14}}, "hole_capture": {"reaction": "Bi_Si(-2) + h⁺ → Bi_Si(-1)", "centre": "attractive", "energy_released_eV": {"HSE06": 6.05, "DD-r²SCAN": 6.93, "HISS": 6.66, "r²SCAN": 5.35}, "barrier_on_the_curves_eV": {"HSE06": "over 2.5", "DD-r²SCAN": "over 2.5", "HISS": "over 2.5", "r²SCAN": "over 2.5"}, "Marcus's_barrier_eV": {"HSE06": "over 2.5", "DD-r²SCAN": "over 2.5", "HISS": "over 2.5", "r²SCAN": "over 2.5"}, "emitted_light_eV": {"HSE06": 4.74, "DD-r²SCAN": 5.59, "HISS": 5.29, "r²SCAN": 4.09}, "its_width_at_0_K_eV": {"HSE06": 0.5, "DD-r²SCAN": 0.49, "HISS": 0.5, "r²SCAN": 0.49}, "doubts_on_the_cross_section": "In HSE06 the capture releases over three times its relaxation energy, where one vibration gives far too little, and other routes usually take over. An attractive centre often captures much faster through its hydrogen-like states.", "direct_multiphonon_cross_section_at_300_K_cm²": {"HSE06": "under 1e-24", "DD-r²SCAN": "under 1e-24", "HISS": "under 1e-24", "r²SCAN": "under 1e-24"}, "in_HSE06": {"coupling_eV_per_u½Å": 0.015, "coupling_taken_at": "Bi_Si(-1)", "Sommerfeld_factor_at_300_K": 82.0}}, "agreement_between_methods": {"the_level_lies": {"in the gap's upper half": "HSE06, DD-r²SCAN, HISS and r²SCAN"}, "the_lower_barrier_on_the_curves_is": {"the electron's": "HSE06, DD-r²SCAN, HISS and r²SCAN"}, "the_electron's_capture_is": {"not inverted": "HSE06, DD-r²SCAN, HISS and r²SCAN"}, "the_hole's_capture_is": {"inverted": "HSE06, DD-r²SCAN, HISS and r²SCAN"}, "range_of_λ_among_the_hybrids_as_percent_of_its_mean": 6}, "atoms_in_HSE06": {"orbital_that_takes_the_carrier": "By Löwdin's projections at x = 0.5 and one k-point, which can make like atoms differ, it has 64% on Bi1 (mostly p) and 10% on N3 (mostly p), and 1% on the half of the atoms that is furthest from the defect.", "bonds_and_near_distances_that_change_most_Å_from_-1_to_-2": ["N3–Bi1 2.245 → 2.688", "N1–Bi1 2.162 → 2.229", "O1–Bi1 2.169 → 2.234", "Si3–N3 1.695 → 1.638", "Si2–N3 1.688 → 1.635", "N2–Bi1 2.199 → 2.229"], "columns": "atom | place at x = 0, in Å from the defect's middle | move to x = 1, in Å | moments at x = 0 and 1, in μB | Bader charges likewise", "nearest_atoms": ["Bi1 | -0.96 0.02 -0.58 | 0.27 0.23 -0.12 | 0.00 0.55 | 1.79 1.27", "O1 | 0.78 0.01 0.71 | 0.14 0.21 0.14 | 0.00 0.06 | -1.55 -1.56", "Si1 | 2.05 -0.36 -0.19 | 0.00 0.02 0.04 | 0.00 0.03 | 3.20 3.18", "N1 | -2.60 0.99 0.44 | 0.10 -0.04 -0.04 | 0.00 0.01 | -2.17 -2.19", "N2 | -2.09 -0.65 -2.35 | 0.14 0.09 0.00 | 0.00 0.01 | -2.24 -2.25", "N3 | -1.66 -1.90 0.35 | -0.07 -0.07 0.04 | 0.00 0.07 | -2.18 -2.29", "Si2 | -1.35 -1.99 2.01 | -0.04 -0.03 -0.02 | 0.00 0.01 | 3.23 3.22", "Si3 | -2.61 -3.08 -0.40 | -0.04 -0.01 0.04 | 0.00 0.01 | 3.23 3.22"]}, "curves_in_HSE06": {"columns": "x | Q in u½Å | the cell's energy in eV above its own minimum, of Bi_Si(-1) | of Bi_Si(-2). Brackets mark a point that the curve leaves out, as one charge's electrons are changing their state there or before it, and a dash one that wasn't obtained.", "points": ["-1.05 | -6.41 | 2.653 | –", "-0.82 | -5.01 | 1.446 | –", "-0.58 | -3.54 | 0.641 | –", "-0.33 | -2.01 | 0.184 | (1.681)", "0.00 | 0.00 | 0.000 | 1.013", "0.25 | 1.52 | 0.083 | 0.558", "0.50 | 3.04 | 0.307 | 0.242", "0.75 | 4.56 | 0.641 | 0.059", "1.00 | 6.08 | 1.065 | 0.000", "1.38 | 8.41 | 1.866 | 0.132", "1.82 | 11.05 | 2.981 | 0.594", "2.26 | 13.74 | 4.333 | 1.401", "2.72 | 16.54 | 5.980 | 2.604"]}, "host_crystal": {"primitive_cell_Å": ["0.0000 0.0000 4.8559", "4.4423 2.7505 0.0000", "-4.4423 2.7505 0.0000"], "supercell_matrix": [[-2, 2, 1], [-2, -2, -1], [0, -2, 1]], "nearest_image_Å": 13.5, "means_over_directions_in_r²SCAN": {"optical_permittivity": 3.21, "static_permittivity": 5.98, "mean_longitudinal_optical_phonon_meV": 130}, "masses_of_one_band_and_valley_in_HSE06": {"electron": {"density_of_states": 0.46, "harmonic_mean": 0.46}, "hole": {"density_of_states": 2.3, "harmonic_mean": 2.3}}}, "notes_on_the_results": {"notes_with_values_in_HSE06_unless_they_name_another_method": ["In Bi_Si(-2), Bi has left its site.", "Bi_Si(-2) is never the lowest charge (a negative U), by at least 0.38 eV: -1 and -3 are equal at 5.67 eV from the valence band's edge."]}, "run_times": ["HSE06 relaxation and search for lower electronic states in our DFT code, 3 runs (160 atoms): 17 to 24 s each on one H100.", "HSE06 in our DFT code: both charges' relaxations, the points of both curves, and the searches for lower electronic states (160 atoms): 122 s on one H100.", "HSE06 relaxation of the perfect supercell, and band edges in the primitive cell, in our DFT code (160 atoms): 15 s on one H200.", "HSE06 electron–phonon couplings with the band edges in our DFT code (160 atoms): 121 s on one H100.", "DD-r²SCAN in our DFT code: both charges' relaxations, the points of both curves, and the searches for lower electronic states (160 atoms): 182 s on one H100.", "DD-r²SCAN relaxation of the perfect supercell, and band edges in the primitive cell, in our DFT code (160 atoms): 26 s on one H200.", "HISS in our DFT code: both charges' relaxations, the points of both curves, and the searches for lower electronic states (160 atoms): 175 s on one H100.", "HISS relaxation of the perfect supercell, and band edges in the primitive cell, in our DFT code (160 atoms): 36 s on one H200.", "r²SCAN in our DFT code: both charges' relaxations, the points of both curves, and the searches for lower electronic states (160 atoms): 587 s on 32 vCPUs (AMD EPYC 9755).", "r²SCAN relaxation of the perfect supercell, and band edges in the primitive cell, in our DFT code (160 atoms): 18 s on 32 vCPUs (AMD EPYC)."]}